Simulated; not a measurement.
{"property": "adsorption energy beyond DFT", "adsorbate": "TiCl4", "adsorbate_name": "titanium tetrachloride", "adsorbate_formula": "Cl4Ti", "surface": "bare anatase TiO₂(101)", "series": ["Adsorption of compounds of Ti on bare anatase TiO₂(101), changing the ligands", "Adsorption of the compounds MCl4 on bare anatase TiO₂(101), changing the central atom M", "Adsorption of TiCl4 on bare oxides, changing the oxide", "Adsorption of TiCl4 on bare TiO₂ and SrTiO₃, changing the form and face"], "definition": "The energy of the slab with one adsorbate, less those of the relaxed clean slab and the free adsorbate, so that a negative one means binding. It has no zero-point, thermal or spin–orbit term.", "slab": "The slab was cut from the bulk crystal, with 4 corrugated layers, of which the lowest is held. Its back is bare and relaxed. Its cell has 96 O and 48 Ti, and one adsorbate on one side, which is 0.86 per nm².", "structures": "A value beyond DFT is from single points on r²SCAN+rVV10's lattice and structures, and not at its own minimum. The structure with the adsorbate is the lowest found in which it stays whole, from poses that learned potentials proposed. Its Ti is bonded to 2 O of the surface; 3 of its Cl are each bonded to 1 Ti of the surface.", "methods": {"RPA": "Exact exchange and the RPA's correlation on PBEsol's orbitals, with PAW, cutoffs of 570 eV for the orbitals and 200 eV for the response, and the DFT code's own corrections for that cutoff and for the mesh. It takes the whole slab, without spin, in a cell 28 Å high, with the Γ point, and the free adsorbate in a box. rSE adds renormalised single excitations.", "the functionals": "Plane-wave PAW DFT, with a dipole correction and Gaussian smearing of 0.01 eV, extrapolated to none. r²SCAN+rVV10 relaxed the slabs at a cutoff of 570 eV with the Γ point. rev-vdW-DF2, RPBE-D3, HSE06-D3 and ωB97M-V are self-consistent single points on those structures, at 510 eV (570 for ωB97M-V). D3 is the dftd3 library's, with zero damping for RPBE and Becke–Johnson damping for HSE06. The free adsorbate is in a box, at Γ. The DFT code's cutoffs are the middle of a smooth edge, and its single points have its search for lower electronic states. The slab's runs have no spin, and that with the adsorbate was tested for a magnetic state."}, "known_errors": {"beyond DFT": "This sort of face and adsorbate is unchecked against measurements. Against 13 measured energies of small molecules on bare TiO₂, RPA+rSE erred by 0.23 eV (29%) on average, nearly all by binding too strongly, which missed our marks; RPA erred by 0.06 eV (8%) on average, which met our marks; r²SCAN+rVV10 erred by 0.14 eV (18%) in the same cases. rSE can overshoot in bonds to a metal with an empty d shell. In 76 adsorptions on covalent faces, mostly weak ones (with a median of 0.4 eV), correcting a cluster to CCSD(T) moved RPA+rSE by 0.03 eV (6%) on average, and the RPA alone lay 0.09 eV (17%) from the result. In tests of convergence alone, a finer mesh or a higher response cutoff moved the RPA by 0.01 eV (1%) on average.", "the functionals": "Against 25 measured energies of small molecules on bare MgO, TiO₂ and ZnO, r²SCAN+rVV10 passed our check. It missed them by 0.12 eV on average (20% of their mean), always binding too strongly, and changes between like cases by 0.08 eV (23%). The other methods' errors in the energies were 9% in rev-vdW-DF2, 17% in RPBE-D3, 24% in HSE06-D3 and 19% in ωB97M-V. None of those adsorbates had Cl or Ti, so this case counts as unchecked. In 76 adsorptions of molecules on silicon and, less often, its oxide and nitride, mostly weak ones, the mean differences from our values corrected to CCSD(T) were 8% (0.05 eV) for r²SCAN+rVV10, 10% for rev-vdW-DF2, 12% for ωB97M-V, 15% for RPBE-D3 and 17% for HSE06-D3. In 70 random cases, two searches that were at least as thorough as this one differed by over 0.05 eV in five (by up to 1.2 eV, or about 50%), and in a sixth only one of them found a minimum with the molecule whole. So a lower structure is missed in a few per cent or more. In 25 cases, 1.3 to 2 times the area moved the energy by 0.02 eV on average (1%), and 0.19 at most. In 27 cases on nine crystalline faces, a slab half as thick again moved it by 0.01 eV on average (1%) and 0.08 at most, but on rutile TiO₂(110) the thickness moved it by up to 0.3 eV (12%)."}, "adsorption_energy_eV": {"RPA+rSE": -2.5, "RPA": -1.41, "r²SCAN+rVV10": -1.78, "rev-vdW-DF2": -1.3, "RPBE-D3": -0.84, "HSE06-D3": -2.06, "ωB97M-V": -1.74}, "agreement": "All the methods agree on the sign.", "parts_of_RPA+rSE_eV": {"without_correlation": 0.59, "RPA_correlation": -2.0, "single_excitations": -1.09}, "structure": {"about": "In Å, from the slab's nearest atom, with z along the outward normal.", "cell_ang": [[11.325, 0.0, 0.0], [0.0, 10.247, 0.0], [0.0, 0.0, 34.0]], "adsorbate": ["Ti 1.43 -0.30 1.23", "Cl 3.05 -2.22 1.57", "Cl 1.43 2.17 1.48", "Cl 1.42 -0.15 3.44", "Cl -0.21 -2.23 1.57"], "nearest_atoms_of_the_slab": ["O 0.00 0.00 0.00", "O 2.85 0.00 0.00", "Ti -0.48 -1.83 -0.79", "Ti 3.33 -1.83 -0.79", "Ti 1.43 3.40 -0.70", "O 1.43 -2.18 -0.92", "O -0.49 2.93 -0.73", "O 3.34 2.93 -0.73", "O -2.37 -2.25 -0.67", "O 5.22 -2.25 -0.67", "O 1.43 1.58 -1.63", "O 1.43 5.07 0.01", "O -0.48 -3.66 -1.43", "O 3.33 -3.66 -1.43", "Ti -0.43 1.12 -1.53", "Ti 3.28 1.12 -1.53"]}, "run_times": ["the RPA on PBEsol's orbitals, in the DFT code, 2 runs (144 to 149 atoms): 79 to 80 s each on one H200.", "the RPA on PBEsol's orbitals, for the free adsorbate, in the DFT code (5 atoms): 21 s on one H200."]}